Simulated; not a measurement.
{"formula": "Mn7(PO4)6", "space_group": "P-1", "property": "orbital make-up of the electronic states", "method": {"name": "r²SCAN+U (U = 1.7 eV on Mn), with Löwdin's projections of the states", "program": "our DFT code", "known_error": "In our tests on eleven compounds of Cr to Ni, VASP's U, which acts on other orbitals than our DFT code's, gave the d states 1 to 9 points more of the valence edge, in one made the lowest empty state another band's, and moved the d states' centre up by up to 0.4 eV and the anion's p down by up to 0.6 in the five where those were compared, while another choice of orbitals often changes a share by 10 to 60% of itself."}, "notes": ["Our DFT code projects the states on free atoms' orbitals, made orthogonal by Löwdin's method, and our own script averages over energy, so counts and shares are approximate.", "A shell's centre is the mean energy of the middle 80% of its filled states, over all its element's atoms, and its marks are the means around their 10% and 90% points. Its count includes its share of the bonds, so a formally empty shell has one too.", "What a shell has below the lowest energy that is counted, as in the 2s bands of N, O and F, is left out, so its count can be short.", "Energies are from the valence-band top, and states are counted down to −12 eV. A shell may have gaps between its marks, so its centre is a mean and needn't be a level. Weight in a distant band can pull a mark far out, and the centre too.", "The U lowers the filled states of the shell that it acts on and raises the empty ones, so these figures depend on its size.", "The shares of the highest filled and the lowest empty state are means over any states that are degenerate with them. Those within 0.3 eV can differ, since a flatter band nearby can outweigh that state.", "The rest of the states lies in shells that aren't named, such as most elements' outer s, or in no orbital, as between the atoms. Most metals' empty p shells aren't projected on, so their neighbours' counts and shares take in part of that weight.", "The remaining notes are on the crystal's structure and ground state.", "In our tests on oxides of divalent Mn or Ni, the gap in r²SCAN with a U was mostly too narrow, by up to 1.8 eV.", "r²SCAN+U can choose the wrong magnetic order, or give one to a crystal that really has none."], "caution": "The crystal's structure or ground state is in some doubt; see the notes after the results.", "values": {"filled_shells": {"Mn 3d": {"electrons_per_atom": 5.0, "centre_eV": -3.26, "lower_mark_eV": -6.3, "upper_mark_eV": -0.9}, "P 3p": {"electrons_per_atom": 1.0, "centre_eV": -6.28, "lower_mark_eV": -7.6, "upper_mark_eV": -3.2}, "O 2p": {"electrons_per_atom": 5.1, "centre_eV": -4.11, "lower_mark_eV": -7.7, "upper_mark_eV": -1.5}}, "shares_within_0.3_eV_of_the_valence_band_top_percent": {"Mn 3d": 53, "O 2p": 43, "P 3p": 1, "the rest": 4}, "shares_within_0.3_eV_of_the_conduction_band_bottom_percent": {"Mn 3d": 59, "O 2p": 30, "P 3p": 2, "the rest": 10}, "shares_of_the_highest_filled_state_percent": {"O 2p": 49, "Mn 3d": 48, "the rest": 3}, "shares_of_the_lowest_empty_state_percent": {"Mn 3d": 60, "O 2p": 27, "P 3p": 2, "the rest": 11}, "other_spins_edge_below_the_valence_band_top_eV": 0.23, "other_spins_edge_above_the_conduction_band_bottom_eV": 2.38, "top_and_bottom_have_opposite_spins": false}, "structure": {"cell": {"a": 6.337, "b": 8.335, "c": 9.148, "alpha": 100.46, "beta": 108.38, "gamma": 103.18}, "sites": [["Mn", "1a", 0, 0, 0], ["Mn", "2i", 0.0631, 0.7543, 0.544], ["Mn", "2i", 0.2689, 0.8007, 0.2546], ["Mn", "2i", 0.3659, 0.4457, 0.1069], ["P", "2i", 0.1092, 0.6115, 0.8518], ["P", "2i", 0.2376, 0.1641, 0.7733], ["P", "2i", 0.392, 0.2248, 0.3654], ["O", "2i", 0.0186, 0.2041, 0.6654], ["O", "2i", 0.1019, 0.6113, 0.6835], ["O", "2i", 0.1156, 0.5217, 0.1606], ["O", "2i", 0.1454, 0.7821, 0.9625], ["O", "2i", 0.2246, 0.9807, 0.7141], ["O", "2i", 0.2279, 0.2008, 0.9433], ["O", "2i", 0.2413, 0.2572, 0.4621], ["O", "2i", 0.2731, 0.0511, 0.2377], ["O", "2i", 0.3123, 0.5347, 0.9222], ["O", "2i", 0.3678, 0.771, 0.5135], ["O", "2i", 0.4414, 0.369, 0.2867], ["O", "2i", 0.461, 0.2841, 0.7747]], "relaxed_in": "r²SCAN+U (U = 1.7 eV on Mn)", "starting_structure": "a calculated one from the Materials Project"}, "ground_state": {"method": "r²SCAN+U", "program": "our DFT code", "energy_above_hull_meV_per_atom": 5, "magnetic_order": "ferrimagnetic", "kind_of_order_is_decided_in_this_method": false}, "notes_on_the_results": {"notes": ["The remaining notes are on the crystal's structure and ground state.", "The magnetic order is undecided, since the lowest states are too close to rank with confidence.", "The gap depends on the order: in r²SCAN+U and on the same k-points, another state, with opposed spins and no net moment, has a gap that is 0.31 eV wider.", "The electrons with a U may settle in several states, and this is the lowest that a search found in this cell."]}, "run_times": {"this_property": ["Our DFT code, r²SCAN+U single point with density of states (37 atoms, 80 k-points, 490-point k-mesh for the density of states, spin-polarised): 4.6 min on 16 vCPUs (AMD EPYC)."]}}